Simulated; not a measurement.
{"reaction": "TiCl3(NH2) → TiCl3 + NH2", "what": "Loss of NH2 from amidotrichlorotitanium as a radical, in the gas", "ligands": {"NH2": "amido"}, "about": "Each species is calculated as one uncharged molecule in vacuum, in its lowest form found, whatever its form in a real solid, liquid or vapour. Molecules are chosen to fill series, and some have never been made.", "series": ["Loss of NH2 from MCl3(NH2) as a radical, in the gas", "Loss of X from TiCl3X as a radical, in the gas", "Loss of NH2 from Ti(NH2)Z3 as a radical, in the gas", "Loss of NH2 from Ti(NH2)ₙCl₄₋ₙ as a radical, in the gas"], "method": {"program": "The DFT code, in Gaussian basis sets, with all electrons and scalar relativity (X2C).", "structures": "Shapes, conformers and spins were searched with the learned potential OrbMol-v2. The lowest few of each spin were then relaxed in PBE0-D3(BJ), which also gave the harmonic vibrations. That used x2c-TZVPPall on C and H, and the energies' basis on other atoms.", "energies": "Single points on those structures, each with a search for lower electronic states, in x2c-TZVPPall (quadruple zeta from K on) with added diffuse functions, and with no counterpoise correction. Open shells are unrestricted, and so is a singlet where that lowers it. Each species has the spin that is lowest in ωB97M-V, which is the main method. ωB97M(2) is a double hybrid. Its second-order term can fail badly for a partly filled d shell, above all in the first row.", "CCSD(T)": "On restricted Hartree–Fock orbitals, in x2c-TZVPPall, plus MP2's change on going to x2c-QZVPPall with added diffuse functions. Hf to Hg instead have cc-pwCVTZ-PP and cc-pwCVQZ-PP, with core potentials. The valence is correlated, with any shells just under it, and the rest is frozen. It isn't extrapolated to a complete basis.", "thermal_terms": "An ideal gas at 1 bar, of rigid rotors with PBE0-D3(BJ)'s unscaled harmonic vibrations. The entropy of modes under about 100 cm⁻¹ is damped by Grimme's formula. Only one conformer counts, so entropies and free energies of floppy molecules are rough. All the methods share these terms, and the spin–orbit shift.", "charges_and_bond_orders": "Intrinsic charges and spin populations come from the DFT code's own form of intrinsic atomic orbitals, and bond orders are Wiberg–Mayer indices in similar orbitals.", "spin_orbit_coupling": "Only degenerate radicals' first-order lowering is counted, from their PBE0 orbitals, or for a free atom from the DFT code's built-in PBE atom."}, "check_against_measurements": "This reaction counts as unchecked, as the check had too few cases like it. On 30 measured transition metals' bond enthalpies (nearly all to F, Cl or methyl, and none of them to Zr or Hf), ωB97M-V is off by a mean of 18 kJ/mol (4.8%), and passes the marks that were set beforehand.", "check_of_the_search": "Of 139 random reactions that were searched again, with 2.5 times the effort and other random starts, 0 of 263 species and 2 of 32 saddles came out over 4 kJ/mol lower. The largest fall in a barrier was 41 kJ/mol (13%). The reaction enthalpies moved by a mean of 0.1 kJ/mol (0.04%). That leaves out 1 whose repeat hadn't ended.", "products_less_reactants": {"enthalpy_at_298_K_kJ_per_mol": {"ωB97M-V": 312.5, "PBE0-D3(BJ)": 320.0, "r²SCAN-D4": 341.3, "ωB97M(2)": 335.9, "CCSD(T)": 336.1}, "agreement": "The 5 values agree on its sign. They span 29 kJ/mol, or 9% of ωB97M-V's.", "its_parts_kJ_per_mol": {"ωB97M-V electronic energy": 323.9, "spin–orbit shift": 0.0, "PBE0-D3(BJ) zero-point energy": -14.9, "heating to 298 K": 3.5}, "PBE0-D3(BJ)_entropy_at_298_K_J_per_mol_K": 150, "ωB97M-V_Gibbs_energy_at_1_bar_kJ_per_mol": {"298 K": 268, "500 K": 238, "700 K": 209}, "D3(BJ)_dispersion's_part_of_PBE0's_value_kJ_per_mol": 8.3}, "the_broken_bond_in_PBE0-D3(BJ)": {"ligand": "NH2", "distances_Å": {"Ti–N": 1.839}, "bond_order": 1.21, "relaxed_force_constant_N_per_m": 388, "ligand's_intrinsic_charge_e": -0.2, "ligand's_Bader_charge_e": -0.41, "electronic_energy_to_part_the_unrelaxed_fragments_kJ_per_mol": 359, "their_relaxation_afterwards_kJ_per_mol": {"the rest": -24, "the ligand": -4}}, "ceilings_on_the_rate": {"method": "A rough ceiling, as no path was searched: the equilibrium constant, times the rate at which the two products would rejoin if every collision of hard spheres 5 Å across did so, and at most kT/h. A barrier to rejoining, a change of spin or the need to line up makes the real rate lower, perhaps by powers of ten. It's the forward rate alone, in the high-pressure limit, so a small molecule at a reactor's pressure can be far slower, and a surface far faster. The rates aren't checked against measurements, and an error of 10 kJ/mol changes one 8-fold at 300 °C. The methods share their entropies, whose error can be tenfold too, and isn't in the spread.", "200 °C": {"log10_of_the_rate_per_s": {"ωB97M-V": -16.7, "PBE0-D3(BJ)": -17.5, "r²SCAN-D4": -19.9, "ωB97M(2)": -19.3, "CCSD(T)": -19.3}, "spread_across_methods_in_powers_of_ten": 3.2, "in_ωB97M-V": {"set_by": "the products' parting", "ΔH_kJ_per_mol": 311, "log10_of_the_prefactor_of_exp(−ΔH/RT)_per_s": 17.7}}, "300 °C": {"log10_of_the_rate_per_s": {"ωB97M-V": -10.7, "PBE0-D3(BJ)": -11.4, "r²SCAN-D4": -13.4, "ωB97M(2)": -12.9, "CCSD(T)": -12.9}, "spread_across_methods_in_powers_of_ten": 2.6, "in_ωB97M-V": {"set_by": "the products' parting", "ΔH_kJ_per_mol": 310, "log10_of_the_prefactor_of_exp(−ΔH/RT)_per_s": 17.5}}, "400 °C": {"log10_of_the_rate_per_s": {"ωB97M-V": -6.6, "PBE0-D3(BJ)": -7.2, "r²SCAN-D4": -8.8, "ωB97M(2)": -8.4, "CCSD(T)": -8.4}, "spread_across_methods_in_powers_of_ten": 2.2, "in_ωB97M-V": {"set_by": "the products' parting", "ΔH_kJ_per_mol": 309, "log10_of_the_prefactor_of_exp(−ΔH/RT)_per_s": 17.4}}}, "species": [{"species": "TiCl3(NH2)", "name": "amidotrichlorotitanium", "formula": "H2Cl3NTi", "spin": "singlet", "starts_relaxed": {"by the learned potential": 24, "by DFT, until clearly higher": 3}, "in_PBE0-D3(BJ)": {"bonds_to_the_centre": [{"ligand": "Cl", "count": 2, "distances_Å": {"Ti–Cl": 2.182}, "bond_order": 1.03, "relaxed_force_constant_N_per_m": 231, "ligand's_intrinsic_charge_e": -0.34}, {"ligand": "Cl", "count": 1, "distances_Å": {"Ti–Cl": 2.193}, "bond_order": 0.97, "relaxed_force_constant_N_per_m": 244, "ligand's_intrinsic_charge_e": -0.36}, {"ligand": "NH2", "count": 1, "distances_Å": {"Ti–N": 1.839}, "bond_order": 1.21, "relaxed_force_constant_N_per_m": 388, "ligand's_intrinsic_charge_e": -0.2}], "angles_degrees": {"Cl–Ti–Cl": [109, 110, 114], "Cl–Ti–N": [107, 109]}, "centre's_charge_e": {"intrinsic": 1.26, "Bader": 2.1}, "dipole_moment_D": 2.93, "highest_filled_level_eV": -8.51, "orbital_gap_eV": 5.37, "zero_point_energy_kJ_per_mol": 75.2, "entropy_at_298_K_J_per_mol_K": 378, "strongest_harmonic_infrared_bands_[cm⁻¹,km/mol]": [[428, 75], [493, 235], [554, 127], [750, 130], [3556, 120]], "atoms_Å": "Ti 0.000 0.000 0.000; Cl -2.006 0.837 0.186; Cl 1.256 0.304 1.759; Cl 0.991 0.850 -1.761; N -0.191 -1.815 -0.224; H -0.991 -2.255 -0.658; H 0.512 -2.497 0.027"}}, {"species": "TiCl3", "name": "titanium trichloride", "formula": "Cl3Ti", "spin": "doublet", "⟨S²⟩_in_ωB97M-V": 0.753, "starts_relaxed": {"by the learned potential": 16, "by DFT, until clearly higher": 5}, "in_PBE0-D3(BJ)": {"bonds_to_the_centre": [{"ligand": "Cl", "count": 3, "distances_Å": {"Ti–Cl": 2.19}, "bond_order": 0.99, "relaxed_force_constant_N_per_m": 248, "ligand's_intrinsic_charge_e": -0.4}], "angles_degrees": {"Cl–Ti–Cl": [120]}, "centre's_charge_e": {"intrinsic": 1.18, "Bader": 1.81}, "centre's_intrinsic_spin_population": 1.08, "dipole_moment_D": 0.0, "highest_filled_level_eV": -7.67, "orbital_gap_eV": 4.49, "zero_point_energy_kJ_per_mol": 9.9, "entropy_at_298_K_J_per_mol_K": 333, "strongest_harmonic_infrared_bands_[cm⁻¹,km/mol]": [[503, 340]], "atoms_Å": "Ti 0.000 0.000 0.000; Cl 0.498 -2.129 0.122; Cl -1.982 0.623 -0.694; Cl 1.484 1.506 0.572"}}, {"species": "NH2", "name": "aminyl radical", "formula": "H2N", "smiles": "[NH2]", "spin": "doublet", "⟨S²⟩_in_ωB97M-V": 0.753}], "run_times": ["search over shapes, conformers and spins, with the learned potential OrbMol-v2, 3 runs (3 to 7 atoms): 13 to 24 s each on 4 vCPUs (AMD EPYC, Intel Xeon).", "PBE0-D3(BJ) relaxations and vibrations, in the DFT code, 3 runs (3 to 7 atoms): 11 to 280 s each on 4 vCPUs (AMD EPYC).", "single points in four functionals, with PBE0's charges and bond orders, in the DFT code, 3 runs (3 to 7 atoms): 13 to 59 s each on 4 vCPUs (AMD EPYC).", "CCSD(T) in a triple-zeta basis, and MP2 in a quadruple-zeta one, in the DFT code, 2 runs (4 to 7 atoms): 32 to 104 s each on 8 vCPUs (AMD EPYC).", "CCSD(T) in a triple-zeta basis, and MP2 in a quadruple-zeta one, in the DFT code (3 atoms): 6 s on 4 vCPUs (AMD EPYC).", "PBE0-D3(BJ) single points of the two unrelaxed fragments, in the DFT code (4 atoms): 13 s on 4 vCPUs (AMD EPYC)."]}